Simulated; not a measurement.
{"formula": "SbAsS3", "space_group": "Pnma", "property": "band gap under pressure", "method": {"name": "r²SCAN+rVV10, from cells of slightly less and more volume with the shape and atoms relaxed, at 0 K", "program": "dft", "known_error": "In our tests of r²SCAN on nine mostly stiff crystals without moments, the gap's dE/d ln V was on average 1.0 eV from the measured one and its dE/dP 7 meV per GPa, though a soft crystal's error per GPa can be many times that."}, "notes": ["Its molecules, chains or layers are only weakly bound to one another, so the modulus, and any slope per GPa, is rough.", "The slopes leave out spin–orbit coupling, which can change them.", "The remaining notes are on the crystal's structure and ground state.", "The gap in r²SCAN+rVV10 is typically 20 to 30% too narrow, by our tests."], "caution": "Some of these results are doubtful; see the notes after them.", "structure": {"cell": {"a": 11.289, "b": 3.71, "c": 11.301}, "sites": [["Sb", "4c", 0.175, 0.25, 0.025], ["As", "4c", 0.0451, 0.25, 0.6256], ["S", "4c", 0.1185, 0.25, 0.4399], ["S", "4c", 0.3207, 0.25, 0.196], ["S", "4c", 0.4353, 0.25, 0.6268]], "relaxed_in": "r²SCAN+rVV10", "starting_structure": "a calculated one from the Alexandria database"}, "values": {"gap_slope_with_pressure_meV_per_GPa": -159, "gap_slope_with_log_volume_eV": 3.55, "least_direct_gap_slope_with_log_volume_eV": 2.7, "hydrostatic_bulk_modulus_GPa": 22.4}, "ground_state": {"method": "r²SCAN+rVV10", "program": "dft", "energy_above_hull_meV_per_atom": 36, "band_gap_eV": 1.49, "band_gap_with_spin_orbit_eV": 1.46, "magnetic_order": "none"}, "notes_on_the_results": {"notes": ["With 2% less and more volume (steps of 0.02 in ln V), and the shape and atoms relaxed, the pressure changes by +0.49 and −0.41 GPa, which is a bulk modulus of 22.4 GPa. Each 1% of volume changes a by 0.26%, b by 0.07% and c by 0.67%.", "The r²SCAN+rVV10 gap changes by −73 meV when squeezed and by +69 meV when stretched, so dE/d ln V is 3.55 eV and dE/dP is −158.6 meV per GPa.", "The least direct gap changes by −54 meV when squeezed and by +54 meV when stretched, so its dE/d ln V is 2.70 eV and its dE/dP is −120.6 meV per GPa.", "In this method a strain lowers the structure's energy, so it is mechanically unstable, and these results are for it with its symmetry kept."]}, "run_times": {"this_property": ["r²SCAN+rVV10 relaxation in a fixed cell, 8 runs (20 atoms, 90 k-points): from 21 s (4 steps) to 37 s (7 steps) on 16 vCPUs (AMD EPYC), summing to 3.8 min.", "r²SCAN+rVV10 single point with band energies, 3 runs (20 atoms, 24 k-points, bands at 26 k-points): 9 to 12 s each on 16 vCPUs (AMD EPYC), summing to 32 s.", "Together these used 69 vCPU-minutes."]}}